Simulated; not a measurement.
{"formula": "CoRh2Pd", "space_group": "R3m", "property": "Bader charges", "method": {"name": "r²SCAN, with Bader's analysis of the density", "program": "our DFT code", "known_error": "In our tests on over 100 crystals, our DFT code's and VASP's mean charges of an element differed by 0.01 e in the median, and by about 0.3 e at most, in perchlorates, where our DFT code's match a calculation with all the electrons."}, "notes": ["A Bader charge is not an oxidation state: in a salt it's usually smaller, and in an alloy it also counts how the atoms share the space.", "Our own script averages the atoms' charges, and gives any maximum of the density on a bond between two like atoms of a non-metal or metalloid to those atoms.", "Electrons between the atoms, as in an electride, count as an atom's unless the density has a maximum there.", "The remaining notes are on the crystal's structure and ground state.", "r²SCAN puts the magnetic metals Cr, Fe and Co too low in energy beside many of their compounds, so one that has been made can seem unstable, most of all where that element is among its competing phases.", "r²SCAN can give a metal moments that are too large, or that the real one lacks, and can choose the wrong order."], "caution": "The crystal's structure or ground state is in some doubt; see the notes after the results.", "structure": {"cell": {"a": 2.682, "c": 26.004}, "sites": [["Co", "3a", 0, 0, 0], ["Rh", "3a", 0, 0, 0.2559], ["Rh", "3a", 0, 0, 0.4109], ["Pd", "3a", 0, 0, 0.8335]], "relaxed_in": "r²SCAN", "starting_structure": "a calculated one from the Alexandria database"}, "values": {"mean_charges_e": {"Co": 0.38, "Rh": -0.16, "Pd": -0.07}, "mean_basin_volumes_Å3": {"Co": 10.6, "Rh": 14.5, "Pd": 14.4}}, "ground_state": {"method": "r²SCAN", "program": "our DFT code", "energy_above_hull_meV_per_atom": 42, "magnetic_order": "antiferromagnetic", "kind_of_order_is_decided_in_this_method": false}, "notes_on_the_results": {"notes": ["The remaining notes are on the crystal's structure and ground state.", "The magnetic order is undecided, since the lowest states are too close to rank with confidence."]}, "run_times": {"this_property": ["Our DFT code, r²SCAN single point with Bader charges (8 atoms, 2,700 k-points, spin-polarised): 1.9 min on 16 vCPUs (AMD EPYC)."]}}